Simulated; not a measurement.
{"formula": "Ti2Al", "space_group": "Cmcm", "property": "electric field gradients and quadrupole couplings", "method": {"name": "r²SCAN", "program": "dft", "known_error": "In our tests on 74 crystals, none a known magnet or with a U, 83 quadrupole couplings lay typically 10% from the measured ones, but small ones can be far off, and in four salts with nearly degenerate d orbitals Fe's Mössbauer splittings were mostly 1.6 to 3 times too large."}, "notes": ["The gradients are for atoms at rest. Vzz is the tensor's principal value of largest size. A coupling is the size of eQVzz/h, for the isotope's tabulated quadrupole moment Q (Stone, IAEA, INDC(NDS)-0833, 2021). A site's number counts its element's sites in the structure's order.", "The gradients are those of the magnetic state, whose order, uneven filling of the orbitals or slight distortion can give a site a gradient or an asymmetry that the structure's symmetry forbids. Where it makes a site's atoms differ, the largest is given. An NQR line leaves out the hyperfine field of that order, which would split it."], "caution": "Some of these results are doubtful; see the notes after them.", "structure": {"cell": {"a": 2.998, "b": 14.356, "c": 4.648}, "sites": [["Ti", "4c", 0, 0.0634, 0.25], ["Ti", "4c", 0, 0.7295, 0.25], ["Al", "4c", 0, 0.3916, 0.25]], "relaxed_in": "r²SCAN", "starting_structure": "a calculated one from the Open Quantum Materials Database"}, "values": {"sites": {"Ti1": {"Vzz_1e21_V_per_m2": -1.92, "asymmetry": 0.33, "isotope": "49Ti", "quadrupole_coupling_size_MHz": 11.5, "highest_NQR_line_MHz": 2.43}, "Ti2": {"Vzz_1e21_V_per_m2": -1.91, "asymmetry": 0.97, "isotope": "49Ti", "quadrupole_coupling_size_MHz": 11.4, "highest_NQR_line_MHz": 2.2}, "Al": {"Vzz_1e21_V_per_m2": 2.13, "asymmetry": 0.05, "Vzz_axis": "along a (towards a neighbouring Al)", "isotope": "27Al", "quadrupole_coupling_size_MHz": 7.56, "highest_NQR_line_MHz": 2.27}}}, "ground_state": {"method": "r²SCAN", "program": "dft", "energy_above_hull_meV_per_atom": 18, "magnetic_order": "antiferromagnetic"}, "notes_on_the_results": {"notes": ["By Löwdin's projections, Al's p orbital along the axis of Vzz holds 0.77 electrons, and the two across it 0.96 each on average. These counts move charge from anions to cations, so they compare only between sites with like neighbours, and to about 0.03 electron. In our tests an imbalance of under 0.2 electron followed the gradient poorly.", "At Ti1 and Ti2, a coarser mesh of k-points may change the gradient by up to a quarter, or by 0.04 × 10²¹ V/m² where it is small.", "Where the asymmetry is near 1, Vzz's sign and axis say little.", "The remaining notes are on the crystal's structure and ground state.", "Another structure of this formula, one built by analogy with a form of Ti₂Ga, in space group P6_3/mmc, lies 13 meV per atom below the crystal.", "DFT often gives a metal weak moments that the real one lacks, so this one's may not be real.", "In its magnetic order, a distortion strains the crystal by up to 0.3%, which is averaged out in the structure that is given."]}, "run_times": {"this_property": ["r²SCAN single point with electric field gradients, 2 runs (12 atoms, spin-polarised): 45 s (420 k-points) and 2.4 min (924 k-points) on 16 vCPUs.", "r²SCAN single point (12 atoms, 480 k-points, spin-polarised): 55 s on 16 vCPUs (AMD EPYC).", "Together these used 65 vCPU-minutes."]}}